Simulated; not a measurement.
{"material": "amorphous SiO₂/largely crystalline HfO₂ with an oxide layer of 75% Ba and 25% Yb", "family": "dipole layers between amorphous silica and largely crystalline hafnia", "design": {"dopant": "Yb", "codopant": "Ba", "share": 75}, "added_cations_1e14_per_cm2": {"Ba": 5.44, "Yb": 1.81}, "method": "Learned potentials made this structure. NEP89 quenched the two films, and PET-MAD relaxed them, and then, with every mass set to 25 u, melted the middle of the stack at 5000 K, held it at 3200 K for 4.5 ps, cooled it to 1400 K in 9 ps and then to 100 K, and relaxed it. r²SCAN in VASP at 420 eV (PAW, Γ point, dipole correction) then relaxed it for up to 12 steps, towards 0.12 eV/Å. Atoms tagged 0 stayed where the potentials put them, and those tagged 2 moved as one body. A threshold shift is the vacuum step of a blank, which is the same stack with a layer of HfO₂, less this stack's. The learned potential is poor for open 4f shells, so it melted Lu in place of Yb, and only the DFT relaxation tells the two apart. There Yb is trivalent, with its 4f electrons held in the core, so their levels are left out of the gap. Our DFT code has no PAW file of Eu, Gd or Yb with 4f in the core, so VASP calculated these cells. The undoped ones are our DFT code's.", "check_against_measurements": "This method missed its check: for six elements, differences between mean shifts were 0.32 V off, where 0.25 was allowed and predicting no change gives 0.44. That supports a large change's direction, and not its size. The other quantities are unchecked. No measured shift was compared for Ba. No measured shift was compared for Yb.", "limits": "There is no silicon channel, gate metal or fixed charge, and the layer was put at the interface by hand. The potentials have no explicit long-range electrostatics. PET-MAD's energies favour large dipoles more than r²SCAN's do, so it probably exaggerates differences between layers. The slab's free faces can set its gap. The melt's height is fixed by an assumed volume for each oxide, which the added thickness mostly repeats.", "note": "This is one small glass. Its step scatters from glass to glass by 0.6 to 1.2 V, depending on the layer, so only the mean of many is a prediction. A state's shares are of its weight inside VASP's PAW spheres, and another division would give other shares.", "zero_of_the_shifts": "The blank only adds HfO₂ to HfO₂, which should shift nothing, yet its vacuum step lies 0.26 ± 0.05 V from that of the stack with no layer, for an unknown cause. So the zero of these shifts is unsure by about that much, and those from the blank were mostly more negative than the measured ones.", "threshold_shift_of_all_cells_V": {"mean": -1.179, "standard_error": 0.086, "cells": 127, "mean_from_the_stack_with_no_layer": -0.911}, "r2SCAN": {"vacuum_step_hafnia_less_silica_eV": 0.678, "slab_gap_eV": 3.399, "highest_filled_state_shares": {"Si": 0.0, "O": 0.93, "Hf": 0.03, "Ba": 0.01, "Yb": 0.02}, "lowest_empty_state_shares": {"Si": 0.36, "O": 0.57, "Hf": 0.05, "Ba": 0.02, "Yb": 0.0}, "threshold_shift_V": -1.64, "largest_force_left_eV_per_angstrom": 0.133, "dopants": {"Ba": {"effective_coordination_number": 5.57, "oxygen_bond_angstrom": 2.714, "share_of_its_oxygens_on_Si": 0.48, "share_of_its_oxygens_on_Hf": 0.52}, "Yb": {"effective_coordination_number": 5.42, "oxygen_bond_angstrom": 2.2, "share_of_its_oxygens_on_Si": 0.09, "share_of_its_oxygens_on_Hf": 0.91}}, "Si_O_Si_bridges": 43, "oxygens_on_one_Si": 10, "O_O_bonds": 0}, "structure_from_the_learned_potentials": {"cell_angstrom": [10.5, 10.5, 29.0], "elements": "Si O Si O O Si Si O Si O O O O Si O Si O O O O Si O Si O O Si Si Si O O O O Si O O Si O O O Si O O O Si O Si O O O O O O O Si Si O O O O O O O Si Si Si O Si O O Si O O Hf Hf Hf Hf Hf O O O Hf Hf O Hf Hf O O O O O O Hf O O O O O O Hf Hf O Hf O O O O O O Hf O O O Hf O Hf O Hf Hf O O O O O Hf O Hf O O O O O Hf Hf O Hf Hf O O O O O O O O Ba O O O Yb Ba Ba Ba Yb O O O O O O Ba Ba", "tags": "11110010100100000000010111100001010100101010001010110011000111111111001122212222211122112112121211111212111212122212112122121212122112212111212211111111111111111", "positions_angstrom": [[7.209, 4.752, 8.859], [5.668, 2.067, 11.452], [0.729, 1.69, 11.111], [8.122, 2.543, 11.807], [0.617, 8.298, 5.515], [5.634, 7.336, 8.195], [4.938, 3.138, 10.491], [6.863, 6.361, 8.645], [2.032, 8.614, 14.934], [8.092, 10.269, 7.591], [0.619, 5.64, 5.65], [5.203, 8.071, 9.554], [3.835, 1.949, 5.024], [0.667, 4.243, 6.48], [4.625, 6.351, 7.369], [8.202, 0.136, 5.996], [4.425, 3.103, 7.266], [7.179, 9.641, 5.184], [0.771, 4.534, 8.079], [8.822, 2.155, 8.225], [4.677, 1.736, 8.104], [6.008, 4.043, 9.655], [8.435, 2.931, 6.858], [2.478, 9.859, 9.55], [8.878, 3.114, 14.407], [3.183, 5.56, 11.196], [2.725, 10.066, 11.136], [1.352, 7.004, 6.11], [7.817, 1.752, 5.873], [5.42, 7.312, 5.023], [9.778, 3.491, 6.158], [0.302, 8.416, 9.93], [3.579, 0.453, 5.667], [6.973, 0.317, 12.852], [2.006, 3.444, 6.048], [5.002, 8.16, 11.204], [9.753, 10.49, 5.516], [1.272, 7.04, 7.744], [4.018, 6.908, 11.543], [5.799, 8.831, 5.589], [4.269, 9.648, 11.45], [2.869, 7.014, 5.562], [2.268, 1.14, 11.503], [7.788, 0.97, 8.639], [6.238, 1.427, 8.428], [0.658, 9.84, 6.012], [8.584, 4.621, 9.706], [2.009, 0.063, 5.458], [0.207, 5.862, 10.164], [0.725, 9.852, 7.621], [7.723, 0.532, 10.216], [1.796, 9.137, 12.044], [3.978, 0.544, 7.245], [3.627, 3.347, 5.87], [9.957, 4.432, 10.588], [0.209, 0.556, 10.035], [5.976, 8.555, 7.182], [4.214, 4.76, 5.271], [7.401, 4.099, 7.381], [1.934, 5.561, 12.203], [3.438, 9.218, 14.542], [4.038, 2.174, 9.527], [9.239, 3.026, 12.89], [1.273, 5.868, 8.881], [7.119, 1.292, 11.636], [4.035, 4.185, 11.31], [0.879, 9.739, 9.24], [9.664, 4.472, 12.176], [4.566, 9.791, 5.106], [4.319, 6.324, 5.766], [0.436, 3.133, 10.349], [2.7, 5.738, 9.621], [6.858, 4.469, 22.445], [9.445, 2.716, 23.544], [4.195, 9.718, 23.537], [2.335, 7.972, 18.464], [9.447, 9.716, 23.541], [8.298, 0.969, 23.969], [5.448, 6.217, 21.961], [2.727, 6.218, 22.156], [1.611, 4.469, 22.448], [5.482, 5.999, 19.662], [0.596, 4.513, 15.586], [2.174, 5.122, 14.769], [9.444, 6.215, 23.543], [5.489, 4.472, 23.92], [8.867, 7.155, 19.595], [1.202, 8.086, 20.233], [0.238, 7.971, 23.91], [4.36, 1.294, 19.531], [10.491, 1.923, 12.562], [1.611, 7.969, 22.44], [6.253, 7.98, 20.154], [8.297, 4.469, 23.972], [3.253, 5.275, 16.408], [0.238, 4.464, 23.918], [1.597, 7.239, 14.064], [3.704, 9.427, 18.853], [2.786, 0.898, 18.365], [7.64, 7.964, 18.299], [6.814, 2.389, 18.008], [6.86, 7.964, 22.442], [3.615, 6.599, 19.151], [2.724, 2.721, 22.16], [1.462, 0.947, 20.289], [4.571, 4.128, 18.904], [6.501, 6.299, 18.019], [0.2, 2.711, 21.962], [5.834, 2.722, 19.729], [7.979, 6.215, 22.15], [6.739, 0.929, 20.347], [5.445, 2.727, 21.96], [6.861, 0.969, 22.442], [2.724, 9.719, 22.148], [0.088, 9.951, 19.92], [5.487, 0.97, 23.909], [8.286, 0.927, 18.068], [5.445, 9.914, 19.772], [8.298, 7.962, 23.969], [6.663, 4.48, 20.375], [7.974, 2.72, 22.155], [3.048, 7.972, 23.967], [9.686, 2.359, 17.754], [4.195, 2.72, 23.546], [1.208, 9.93, 18.164], [1.609, 0.968, 22.442], [1.932, 8.064, 16.497], [3.048, 0.967, 23.968], [9.484, 4.385, 19.422], [0.197, 9.72, 21.956], [5.488, 7.969, 23.913], [0.835, 7.426, 12.115], [0.127, 2.744, 19.616], [3.047, 4.472, 23.977], [4.196, 6.219, 23.546], [10.417, 6.043, 19.919], [5.447, 9.714, 21.953], [1.002, 6.318, 18.271], [1.753, 2.692, 18.315], [1.417, 4.463, 20.333], [0.204, 6.214, 21.963], [6.626, 9.789, 18.168], [0.238, 0.964, 23.916], [7.971, 9.716, 22.16], [8.301, 8.195, 10.282], [9.506, 7.731, 12.474], [0.748, 9.64, 14.888], [6.381, 8.062, 11.953], [2.549, 4.743, 18.39], [0.556, 1.878, 15.524], [4.12, 0.908, 13.869], [7.777, 8.803, 14.108], [10.204, 9.066, 16.667], [8.593, 7.664, 16.534], [8.89, 0.202, 16.299], [3.071, 3.434, 14.352], [9.163, 9.474, 18.586], [3.464, 1.292, 16.599], [9.392, 1.102, 19.908], [8.89, 4.721, 16.776], [4.926, 3.428, 16.261]]}, "structure_after_r2SCAN": {"cell_angstrom": [10.5, 10.5, 29.0], "elements": "Si O Si O O Si Si O Si O O O O Si O Si O O O O Si O Si O O Si Si Si O O O O Si O O Si O O O Si O O O Si O Si O O O O O O O Si Si O O O O O O O Si Si Si O Si O O Si O O Hf Hf Hf Hf Hf O O O Hf Hf O Hf Hf O O O O O O Hf O O O O O O Hf Hf O Hf O O O O O O Hf O O O Hf O Hf O Hf Hf O O O O O Hf O Hf O O O O O Hf Hf O Hf Hf O O O O O O O O Ba O O O Yb Ba Ba Ba Yb O O O O O O Ba Ba", "tags": "11110010100100000000010111100001010100101010001010110011000111111111001122212222211122112112121211111212111212122212112122121212122112212111212211111111111111111", "positions_angstrom": [[7.238, 4.768, 8.852], [5.729, 2.08, 11.446], [0.767, 1.731, 11.081], [8.18, 2.509, 11.811], [0.617, 8.298, 5.515], [5.634, 7.336, 8.195], [4.991, 3.145, 10.483], [6.863, 6.361, 8.645], [2.958, 8.584, 14.651], [8.092, 10.269, 7.591], [0.619, 5.64, 5.65], [5.181, 8.064, 9.534], [3.835, 1.949, 5.024], [0.667, 4.243, 6.48], [4.625, 6.351, 7.369], [8.202, 0.136, 5.996], [4.425, 3.103, 7.266], [7.179, 9.641, 5.184], [0.771, 4.534, 8.079], [8.822, 2.155, 8.225], [4.677, 1.736, 8.104], [6.077, 4.006, 9.638], [8.435, 2.931, 6.858], [2.517, 9.953, 9.464], [8.882, 3.202, 14.391], [3.221, 5.586, 11.124], [2.81, 10.172, 11.041], [1.352, 7.004, 6.11], [7.817, 1.752, 5.873], [5.42, 7.312, 5.023], [9.778, 3.491, 6.158], [0.401, 8.425, 9.94], [3.579, 0.453, 5.667], [7.0, 0.291, 12.844], [2.006, 3.444, 6.048], [5.009, 8.199, 11.186], [9.753, 10.49, 5.516], [1.272, 7.04, 7.744], [3.962, 6.983, 11.496], [5.799, 8.831, 5.589], [4.358, 9.733, 11.305], [2.869, 7.014, 5.562], [2.325, 1.232, 11.41], [7.788, 0.97, 8.639], [6.238, 1.427, 8.428], [0.658, 9.84, 6.012], [8.622, 4.648, 9.672], [2.009, 0.063, 5.458], [0.229, 5.884, 10.157], [0.725, 9.852, 7.621], [7.738, 0.524, 10.211], [1.911, 9.244, 11.962], [3.978, 0.544, 7.245], [3.627, 3.347, 5.87], [9.981, 4.454, 10.568], [0.224, 0.574, 10.033], [5.976, 8.555, 7.182], [4.214, 4.76, 5.271], [7.401, 4.099, 7.381], [1.989, 5.533, 12.15], [4.438, 8.831, 14.106], [4.068, 2.185, 9.535], [9.283, 3.048, 12.889], [1.274, 5.873, 8.877], [7.167, 1.274, 11.636], [4.136, 4.266, 11.241], [0.914, 9.769, 9.237], [9.66, 4.487, 12.142], [4.566, 9.791, 5.106], [4.319, 6.324, 5.766], [0.456, 3.161, 10.312], [2.722, 5.733, 9.563], [7.671, 4.576, 21.995], [10.258, 2.823, 23.094], [5.008, 9.825, 23.086], [3.149, 8.048, 18.12], [10.26, 9.822, 23.091], [9.111, 1.076, 23.519], [6.262, 6.324, 21.51], [3.54, 6.325, 21.706], [2.424, 4.576, 21.997], [6.292, 6.108, 19.248], [1.063, 4.595, 15.22], [2.663, 5.138, 14.435], [10.257, 6.321, 23.093], [6.302, 4.578, 23.47], [9.714, 7.256, 19.173], [2.001, 8.185, 19.835], [1.052, 8.078, 23.46], [5.154, 1.387, 19.135], [10.558, 1.975, 12.544], [2.424, 8.076, 21.99], [7.086, 8.096, 19.726], [9.11, 4.576, 23.521], [3.918, 5.223, 15.95], [1.051, 4.571, 23.467], [2.082, 7.361, 13.882], [4.502, 9.53, 18.481], [3.566, 0.958, 17.998], [8.461, 8.097, 17.945], [7.593, 2.502, 17.588], [7.673, 8.07, 21.991], [4.444, 6.676, 18.738], [3.537, 2.828, 21.71], [2.271, 1.027, 19.855], [5.403, 4.234, 18.43], [7.294, 6.449, 17.601], [1.013, 2.818, 21.511], [6.606, 2.833, 19.302], [8.792, 6.322, 21.7], [7.564, 1.038, 19.875], [6.259, 2.834, 21.51], [7.675, 1.076, 21.992], [3.537, 9.826, 21.698], [0.893, 10.038, 19.482], [6.3, 1.077, 23.458], [9.057, 1.039, 17.711], [6.242, 10.035, 19.352], [9.111, 8.068, 23.519], [7.459, 4.579, 19.926], [8.787, 2.827, 21.705], [3.861, 8.079, 23.517], [10.424, 2.478, 17.412], [5.008, 2.827, 23.096], [2.0, 9.997, 17.736], [2.422, 1.075, 21.992], [2.897, 8.06, 16.181], [3.861, 1.074, 23.517], [10.292, 4.473, 19.086], [1.01, 9.827, 21.506], [6.302, 8.076, 23.462], [1.006, 7.512, 12.125], [0.932, 2.836, 19.221], [3.86, 4.579, 23.527], [5.01, 6.326, 23.096], [11.247, 6.13, 19.503], [6.26, 9.821, 21.503], [1.846, 6.399, 17.886], [2.541, 2.756, 17.892], [2.237, 4.551, 19.9], [1.017, 6.321, 21.513], [7.401, 9.891, 17.721], [1.051, 1.07, 23.465], [8.784, 9.823, 21.709], [8.399, 8.198, 10.44], [9.716, 7.814, 12.594], [1.983, 9.913, 14.687], [6.397, 8.01, 11.902], [3.369, 4.812, 17.98], [1.185, 2.036, 15.239], [4.299, 0.883, 13.722], [7.424, 8.734, 14.303], [10.946, 9.218, 16.169], [9.294, 7.842, 16.136], [9.666, 0.341, 15.912], [3.398, 3.404, 13.97], [9.964, 9.582, 18.141], [4.313, 1.334, 16.254], [10.214, 1.18, 19.503], [9.404, 4.793, 16.592], [5.722, 3.464, 15.76]]}, "run_times": ["melt and quench of 2 cells with the learned potential PET-MAD, 64 runs (161 atoms): 2,278 to 5,481 s each on 4 vCPUs (AMD EPYC, Intel Xeon).", "r²SCAN relaxation in VASP, 127 runs (161 atoms): 1,347 to 9,140 s each on 16 vCPUs (AMD EPYC, Intel Xeon).", "HSE06 single point in VASP, 4 runs (161 atoms): 1,898 to 2,344 s each on 16 vCPUs (AMD EPYC)."]}